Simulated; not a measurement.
{"formula": "Cs2NaCoF6", "space_group": "C2/m", "property": "lattice thermal conductivity", "of": {"temperature_K": 600}, "method": {"name": "the phonons' Boltzmann equation with three-phonon, four-phonon and isotope scattering but none by spins, and wave-like tunnelling between branches, on forces from r²SCAN+U", "program": "The DFT code, phono3py 4.13 and FourPhonon 1.3, with our own scripts for the force constants", "known_error": "Our test against measurement left out runs that failed such a check."}, "notes": ["The crystal is taken as perfectly ordered, and any mixing of its elements on one kind of site, as in a solid solution, would usually lower the conductivity, and greatly if their masses differ widely.", "The forces are those of the ferromagnetic state that was calculated, at 0 K. Heat that the spins carry is left out, and so is their scattering of phonons. That scattering would lower the lattice's part, above all where the spins are disordered. In our test at 300 K, MnF₂, MnO and MnTe, and NiO and Fe₂O₃ with a U, came out at 0.7 to 1.4 times their measured conductivities, but Cr₂O₃ at 3.4 times.", "An element's sites are numbered in the order in which the structure lists them.", "Wavevectors q are in the reciprocal axes of the conventional cell.", "The remaining notes are on the crystal's structure and ground state.", "In our tests on five chlorides and bromides, the gap in r²SCAN with a U was up to 1.5 eV too narrow. We have tested no fluoride, whose gap may be several eV too narrow.", "r²SCAN+U can choose the wrong magnetic order, or give one to a crystal that really has none.", "With a U, an order of the d orbitals can distort a crystal far more than it really does."], "caution": "Some of these results are doubtful; see the notes after them.", "values": {"conductivity_W_per_m_K": null}, "structure": {"cell": {"a": 10.819, "b": 6.239, "c": 10.679, "beta": 109.71}, "sites": [["Cs", "4i", 0.1302, 0, 0.3828], ["Cs", "4i", 0.2811, 0, 0.848], ["Na", "4i", 0.4056, 0, 0.2111], ["Co", "2a", 0, 0, 0], ["Co", "2d", 0, 0.5, 0.5], ["F", "4i", 0.1864, 0, 0.1093], ["F", "4i", 0.3947, 0, 0.6166], ["F", "8j", 0.0361, 0.2223, 0.8929], ["F", "8j", 0.1066, 0.2843, 0.6132]], "relaxed_in": "r²SCAN+U (U = 2.3 eV on Co)", "starting_structure": "a calculated one from the Materials Project"}, "ground_state": {"method": "r²SCAN+U", "program": "dft", "energy_above_hull_meV_per_atom": 0, "magnetic_order": "ferromagnetic", "kind_of_order_is_decided_in_this_method": false}, "notes_on_the_results": {"notes": ["Those differ slightly, which adds to the error of any difference between the runs, and can by itself fail a check.", "The conductivity isn't settled, since the fitted force constants miss the cubic forces by 31.6%, where the limit is 25%. That is a failure of the fit, which in a magnet or a metal can come of the electrons changing their state as the atoms move.", "In displacements as large as thermal motion's at 600 K the cubic forces are 35.1% of the harmonic ones, and we trust force constants of the lattice at rest only up to 30%. Its phonons' widths are on average 19.8% of their frequencies, counting none as over 100%, where we trust this perturbation theory only up to 8%. Without four-phonon scattering, whose calculated rates are unsure once they are so high, the mean width would be 9.9%. The solution itself came to 0.64 W/(m K), as a mean over directions. That and the figures below may be far off, and count as no values. In our tests, crystals that were too anharmonic mostly came out at 0.4 to 0.9 times their measured conductivities, but CuI at 4 times. The force constants were fitted to the forces in 70 randomly displaced supercells, with Born charges found by perturbation theory with PBEsol+U, on the crystal as relaxed in that, with a U of 3.32 eV on Co.", "By direction, the solution came to 0.63 W/(m K) along a, 0.60 along b and 0.67 along c, and its principal values are 0.60, 0.62 and 0.71. The lowest lies along b.", "The heat capacity is 2.37 MJ/(m³ K). In displacements as large as classical thermal motion's, the cubic forces are 35% of the harmonic ones. The strongest bonds set that figure, which says little of a loosely held atom. Over all the modes, most of which carry little heat, the phonons' widths are on average 19.8% of their frequencies, and would be 9.9% without four-phonon scattering. Four-phonon collisions make 26% of the scattering of those that carry the heat.", "Half of the heat is carried by phonons below 35 cm⁻¹, and nine tenths below 107, in a spectrum that reaches 519 and whose widest gap runs from 357 to 433. Half is carried by free paths of over 4.3 nm, in modes that hold 0.64% of the heat capacity. Half is carried by phonons that are faster than 1.9 km/s, and half by those that live longer than 2.1 ps. These medians follow whichever modes still carry the heat, so more scattering can raise them.", "By frequency, in steps of 50 cm⁻¹ from zero, the shares of the heat are 76, 14, 2, 1, 2 and 3%, with 3% above 300. By branch, counted from the lowest at each wavevector, the first 6 carry 21, 25, 31, 3, 3 and 1%, and the other 54 together 16%.", "These are the 8 modes with the largest shares of the heat on this mesh of 350 wavevectors, each with its number of equivalent wavevectors, its frequency, speed and lifetime, and their joint share: branch 3 at q = (1/5, 0, 0), ×2, 25 cm⁻¹, 3.7 km/s, 8.8 ps, 4.9%; branch 3 at q = (0, 0, 1/5), ×2, 25 cm⁻¹, 3.7 km/s, 8.8 ps, 4.8%; branch 3 at q = (0, 1/7, 0), ×2, 26 cm⁻¹, 3.3 km/s, 6.1 ps, 3.5%; branch 3 at q = (1/5, 1/7, 0), ×4, 36 cm⁻¹, 3.2 km/s, 3.6 ps, 3.0%; branch 3 at q = (1/5, 0, −1/5), ×2, 27 cm⁻¹, 3.4 km/s, 5.6 ps, 2.8%; branch 3 at q = (0, 1/7, 1/5), ×4, 35 cm⁻¹, 3.1 km/s, 2.6 ps, 2.0%; branch 3 at q = (1/5, 1/7, −1/5), ×4, 37 cm⁻¹, 3.0 km/s, 2.1 ps, 1.5%; branch 2 at q = (0, 1/7, 1/5), ×4, 22 cm⁻¹, 2.1 km/s, 4.2 ps, 1.5%. The modes nearest Γ also stand for the longer waves that the mesh misses, so their shares, and those of the lowest frequencies, depend on the mesh. The four-phonon rates are sampled at random, so the lifetime and share of a mode that is scattered mostly that way can be far off.", "It would be 19% higher without four-phonon scattering, the same with one isotope of each element, and the same by relaxation times, which treat every collision as resisting the flow. Tunnelling between modes gives 56% of it, or 0.36 W/(m K), which is left out of the shares of the heat above. Our own correction for the longest sound waves, which phono3py's mesh samples poorly, gives 7% of the conductivity. In grains of 100 nm, whose walls scatter every phonon, it is 0.62 W/(m K), or 97% as much. That includes 0.36 W/(m K) of tunnelling, which was calculated again with the walls' scattering added to the modes' widths. Of the heat in those grains, tunnelling aside, half is carried below 36 cm⁻¹ and nine tenths below 119, and the lowest three branches carry 74%. With tunnelling, the conductivity within such a grain is 0.61 W/(m K) along a, 0.58 along b and 0.65 along c. Tunnelling isn't calculated again for the mean values without four-phonon scattering and with one isotope of each element, but is held at 0.36 W/(m K).", "By the fitted force constants, the lowest optical mode at Γ is 53 cm⁻¹, with 73% of its kinetic energy on Cs (40% on Cs2 and 33% on Cs1) and 19% on F (11% on F3); and the lowest mode of the waves that double the cell, at q = (0, 0, 1/2), is 30 cm⁻¹, moving the atoms mostly along b, with 55% of its kinetic energy on Cs (49% on Cs2), 25% on F (15% on F3) and 12% on Co (12% on Co1). Under 40 cm⁻¹ the fit can be off by tens of cm⁻¹, and can hide a weak instability. A mode can be low because its atoms are heavy, so these shares needn't show which atom is held most loosely.", "At 600 K its phonons are strongly damped. Heat then also shifts their frequencies, which is left out, and can change the value by a third or more.", "A separate calculation of its harmonic spectrum, by frozen waves, found no imaginary mode at its own wavevectors.", "The remaining notes are on the crystal's structure and ground state.", "The crystal's structure is within 0.1 Å of space group R-3m.", "The crystal's relaxation began in space group R-3m with 20 atoms in the primitive cell, and didn't keep that symmetry.", "The magnetic order is undecided, since the lowest states are too close to rank with confidence."]}, "run_times": {"this_property": ["Drawing of randomly displaced supercells: 2 s on 4 vCPUs (AMD EPYC).", "r²SCAN+U single point, 66 runs (spin-polarised): from 44 s (60 atoms, 2×2×2 k-mesh) to 4.7 min (100 atoms, 4 k-points) on 16 vCPUs (AMD EPYC), summing to 2.3 h.", "r²SCAN+U single point, 6 runs (spin-polarised): from 5.2 min (60 atoms, 2 k-points) to 35 min (60 atoms, 2×2×2 k-mesh) on 16 vCPUs (AMD EPYC), summing to 2.4 h.", "r²SCAN+U single point, 2 runs (100 atoms, 4 k-points, spin-polarised): 20 to 24 min each on 32 vCPUs (AMD EPYC).", "r²SCAN+U single point, with its SCF unconverged, 2 runs (100 atoms, 4 k-points, spin-polarised): 11 to 12 min each on 16 vCPUs (AMD EPYC).", "PBEsol+U single point, 4 runs (20 atoms, spin-polarised): from 12 s (18 k-points, light settings) to 26 s (30 k-points) on 4 vCPUs (AMD EPYC), summing to 78 s.", "PBEsol+U search for the lowest filling of the orbitals, 2 runs (20 atoms, 15 k-points, spin-polarised, light settings): 7 to 81 s each on 4 vCPUs (AMD EPYC).", "PBEsol+U relaxation, 2 runs (20 atoms, spin-polarised): 22 s (30 k-points, 7 steps) and 22 s (108 k-points, 2 steps) on 16 vCPUs (AMD EPYC).", "PBEsol+U single point with band energies, 2 runs (20 atoms, 108 k-points, spin-polarised): 18 s (bands at 26 k-points) and 32 s (bands at 78 k-points) on 16 vCPUs (AMD EPYC).", "PBEsol+U DFPT permittivity and Born charges with their ground state (20 atoms, 64 k-points, further k-points of its own for the field's response, spin-polarised): 4.2 min on 16 vCPUs (AMD EPYC).", "phono3py and FourPhonon, phonon Boltzmann transport with three-phonon scattering and randomly sampled four-phonon processes, after a fit of force constants to given forces (20 atoms, 350 three-phonon q-points): 5.6 min on 16 vCPUs (AMD EPYC).", "Together these used 108 vCPU-hours."]}}